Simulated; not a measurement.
{"material": "LaAl₀.₇₅Lu₀.₂₅O₃/KTa₀.₇₅Nb₀.₂₅O₃ on LaAl₀.₇₅Lu₀.₂₅O₃(001)", "family": "junctions of perovskite oxides", "design": {"substrate": "LaAl0.75Lu0.25O3", "face": "001", "first": "LaAl0.75Lu0.25O3", "second": "KTa0.75Nb0.25O3"}, "junction": "LaAl₀.₇₅Lu₀.₂₅O₃/KTa₀.₇₅Nb₀.₂₅O₃ on LaAl₀.₇₅Lu₀.₂₅O₃(001)", "structure": "perovskite", "substrate": "LaAl₀.₇₅Lu₀.₂₅O₃", "face": "(001)", "method": {"program": "dft", "version": "0.2.0 for most permittivities and relaxations of superlattices", "settings": "PAW at 520 eV. Each layer is relaxed in r²SCAN as a strained bulk crystal. Its band edges are those of a dielectric-dependent hybrid, which is PBE0 with its share of exact exchange set once to the inverse of the layer's electronic permittivity in r²SCAN. r²SCAN adds the shifts from a finer k-mesh and from spin–orbit coupling. The potentials at the atoms of an r²SCAN superlattice line up the two layers, whose middles are held while the interfaces relax, and the barriers are the mean of its two interfaces'."}, "check_against_measurements": {"summary": "The barrier for holes was compared with five measured junctions (Schafranek et al., 2011; Treske et al., 2015; Baniecki et al., 2017; Kim et al., 2019; Hoffmann et al., 2026), which are too few for a verdict. Two of the five are photoemission values that their authors think 0.3 and 0.4 eV too small, and two more junctions were left out since laboratories disagree. Its mean error was 0.58 eV in a value, more than the measured values' mean size of 0.34 eV, and 0.43 eV in a change between two junctions, which beats predicting no change (0.73 eV) only through one of the five. Two barriers calculated as 1.1 eV were measured as 0.16 and 0.30 eV, and one calculated as −0.54 eV as 0.15 eV. HSE06, which hadn't been chosen beforehand, did better on the same five, with 0.37 eV in a value and 0.16 eV in a change. The barrier for electrons did worse than predicting no change, with a mean error of 1.2 eV on six junctions, whose values were derived from valence offsets and gaps, or from tunnelling fits that their authors call underestimates (Kim et al., 2017 and 2019; Cho et al., 2021). Alloys and the gaps are unchecked.", "properties": {"barrier for holes": {"bar": "missed, with too few cases, an error in a change of 0.43 eV, against a bar of 0.35 and 0.73 for predicting no change, and an error in a value of 0.58 eV, against a bar of 0.17", "least_change_taken_as_resolved": "0.75 eV"}}, "failed": {"barrier for electrons": "an error in a change of 0.83 eV, against a bar of 0.13 and 0.27 for predicting no change"}}, "warnings": "An alloy is one small ordered cell, the interfaces are undoped, and the atoms don't vibrate. Whether a layer could be grown, or would relax its strain, separate or take another structure, is untested. Each bulk layer keeps a centre of inversion, so a ferroelectric is calculated unpolarised. The superlattice's free planes can polarise. In five junctions with a titanate, barring their moves in the plane changed the r²SCAN line-up by up to 0.05 eV. Relaxed in the DFT code's r²SCAN, eleven alloys' lattice constants lay from 0.1% below to 0.8% above the interpolated ones, so an alloy's strains can be out by that much. Two B cations in equal amounts are in rock-salt order, whose gap may be far from a random alloy's. The layers share an AO plane at one interface and a BO₂ plane at the other, and the barriers are the mean of the two. Those planes leave no charge even where the cations' valences differ, so any electron gas is left out.", "definitions": "The barrier for electrons is the second layer's conduction edge less the first's, and that for holes is the first's valence edge less the second's. Of the four methods, the last is the result, and the only one that the check against measurements speaks of. The substrate only sets the lattice in the plane. Strain is positive under tension, against a lattice that in an alloy is interpolated linearly between calculated ones.", "barriers_from_the_first_layer_into_the_second_eV": {"r²SCAN": {"electrons": -2.594, "holes": 0.598}, "HSE06": {"electrons": -2.668, "holes": 0.366}, "dielectric-dependent hybrid": {"electrons": -2.737, "holes": 0.215}, "that hybrid with spin–orbit coupling": {"electrons": -2.794, "holes": 0.426}}, "calculated_alignment": "staggered (type II)", "layers": [{"material": "LaAl₀.₇₅Lu₀.₂₅O₃", "is_an_ordered_model_of_an_alloy": true, "strains_along_the_cell_vectors_in_the_plane_percent": [0.0, 0.0], "principal_strains_in_the_plane_percent": [0.0, 0.0], "strain_along_the_growth_percent": 0.7, "mean_bonds_A": {"Al–O": 1.929, "Lu–O": 2.137}, "warning": "The spin–orbit shift of a valence edge with Lu 4f in it is r²SCAN's, and is too large. In LaLuO₃ the DFT code gives 0.21 eV in r²SCAN, and 0.04 eV in the hybrid itself.", "mean_B_O_B_angles_degrees": {"in the plane": 159.6, "across the plane": 162.0}, "electronic_permittivity_r2scan": 4.43, "share_of_exact_exchange": 0.226, "orbitals_of_the_edges_r2scan": {"valence": {"O 2p": 0.755, "Lu 4f": 0.223, "La 5p": 0.005, "La 5d": 0.006, "La 4f": 0.006}, "conduction": {"O 2s": 0.037, "O 2p": 0.056, "Lu 5d": 0.006, "La 5d": 0.65, "La 4f": 0.25}}, "gap_eV": {"r²SCAN": 4.394, "HSE06": 5.626, "dielectric-dependent hybrid": 6.15, "that hybrid with spin–orbit coupling": 5.942}, "structure_before_relaxing_A": {"symbols": ["O", "O", "O", "O", "O", "O", "O", "O", "O", "O", "O", "O", "Al", "Al", "Al", "Lu", "La", "La", "La", "La"], "cell": [[5.501, 0.0, 0.0], [0.0, 5.501, 0.0], [0.0, 0.0, 7.779]], "positions": [[1.237725, 1.512775, -0.19449], [3.988225, 1.237725, 0.19449], [1.512775, 4.263275, -0.19449], [4.263275, 3.988225, 0.19449], [0.275029, 0.0, 1.94475], [2.475471, 2.7505, 1.94475], [1.237725, 1.512775, 4.08399], [3.988225, 1.237725, 3.69501], [1.512775, 4.263275, 4.08399], [4.263275, 3.988225, 3.69501], [-0.275029, 0.0, 5.83425], [3.025529, 2.7505, 5.83425], [0.0, 0.0, 0.0], [2.7505, 2.7505, 0.0], [0.0, 0.0, 3.8895], [2.7505, 2.7505, 3.8895], [2.7505, 0.0, 1.94475], [0.0, 2.7505, 1.94475], [2.7505, 0.0, 5.83425], [0.0, 2.7505, 5.83425]]}, "structure_after_relaxing_A": {"symbols": ["O", "O", "O", "O", "O", "O", "O", "O", "O", "O", "O", "O", "Al", "Al", "Al", "Lu", "La", "La", "La", "La"], "cell": [[5.501, 0.0, 0.0], [0.0, 5.501, 0.0], [0.000551, 0.065824, 7.833413]], "positions": [[1.406301, 1.397104, 7.592424], [4.169378, 1.404914, 0.1861], [1.332173, 4.16191, 7.647313], [4.09525, 4.16972, 0.240989], [0.312573, 0.083498, 1.905916], [2.455198, 2.733242, 1.805812], [0.970793, 1.617307, 4.143469], [3.927477, 1.010223, 3.70399], [1.574074, 4.556601, 4.129422], [4.530758, 3.949518, 3.689944], [5.188978, -0.017674, 5.927496], [3.046353, 2.833582, 6.027601], [-0.0, -0.0, 0.0], [2.7505, 2.7505, 0.0], [0.000276, 0.032912, 3.916706], [2.750776, 2.783412, 3.916706], [2.749244, -0.015282, 1.873392], [-0.000256, 2.698928, 1.875456], [2.752307, 0.081106, 5.96002], [0.000807, 2.867896, 5.957957]]}}, {"material": "KTa₀.₇₅Nb₀.₂₅O₃", "is_an_ordered_model_of_an_alloy": true, "strains_along_the_cell_vectors_in_the_plane_percent": [-2.55, -2.55], "principal_strains_in_the_plane_percent": [-2.55, -2.55], "strain_along_the_growth_percent": 1.0, "mean_bonds_A": {"Ta–O": 1.968, "Nb–O": 1.969}, "mean_B_O_B_angles_degrees": {"in the plane": 179.9, "across the plane": 180.0}, "electronic_permittivity_r2scan": 5.03, "share_of_exact_exchange": 0.199, "orbitals_of_the_edges_r2scan": {"valence": {"O 2p": 0.999}, "conduction": {"Ta 5d": 0.447, "Nb 4d": 0.548}}, "gap_eV": {"r²SCAN": 2.398, "HSE06": 3.323, "dielectric-dependent hybrid": 3.629, "that hybrid with spin–orbit coupling": 3.574}, "structure_before_relaxing_A": {"symbols": ["O", "O", "O", "O", "O", "O", "O", "O", "O", "O", "O", "O", "Ta", "Ta", "Ta", "Nb", "K", "K", "K", "K"], "cell": [[5.501, 0.0, 0.0], [0.0, 5.501, 0.0], [0.0, 0.0, 8.107734]], "positions": [[1.237725, 1.512775, -0.202699], [3.988225, 1.237725, 0.202699], [1.512775, 4.263275, -0.202699], [4.263275, 3.988225, 0.202699], [0.275042, 0.0, 2.026934], [2.475458, 2.7505, 2.026934], [1.237725, 1.512775, 4.256567], [3.988225, 1.237725, 3.851168], [1.512775, 4.263275, 4.256567], [4.263275, 3.988225, 3.851168], [-0.275042, 0.0, 6.080801], [3.025542, 2.7505, 6.080801], [0.0, 0.0, 0.0], [2.7505, 2.7505, 0.0], [0.0, 0.0, 4.053867], [2.7505, 2.7505, 4.053867], [2.7505, 0.0, 2.026934], [0.0, 2.7505, 2.026934], [2.7505, 0.0, 6.080801], [0.0, 2.7505, 6.080801]]}, "structure_after_relaxing_A": {"symbols": ["O", "O", "O", "O", "O", "O", "O", "O", "O", "O", "O", "O", "Ta", "Ta", "Ta", "Nb", "K", "K", "K", "K"], "cell": [[5.501, 0.0, 0.0], [0.0, 5.501, 0.0], [-6e-06, 8e-06, 8.062475]], "positions": [[1.373669, 1.375677, 8.062477], [4.125331, 1.373674, 3e-06], [1.375664, 4.127334, 8.062473], [4.127325, 4.125331, -1e-06], [-6e-06, 3e-06, 2.017532], [2.750494, 2.750506, 2.011584], [1.374712, 1.37686, 4.031238], [4.124141, 1.374719, 4.031236], [1.376853, 4.126288, 4.03124], [4.126282, 4.124147, 4.031237], [5.501, 5e-06, 6.044943], [2.7505, 2.750502, 6.050891], [-0.0, 0.0, -0.0], [2.7505, 2.7505, -0.0], [-3e-06, 4e-06, 4.031238], [2.750497, 2.750504, 4.031238], [2.750496, 8e-06, 2.018101], [-1e-05, 2.750508, 2.018101], [2.750499, -0.0, 6.044375], [5e-06, 2.750499, 6.044374]]}}], "superlattice": {"thicknesses_A": {"KTa₀.₇₅Nb₀.₂₅O₃": 22.2, "LaAl₀.₇₅Lu₀.₂₅O₃": 25.5}, "atoms_held": [1, 3, 6, 8, 11, 14, 17, 20, 23, 26, 29, 31, 34, 36, 39, 42, 45, 48, 51, 53, 56, 59, 63, 66, 70, 73, 76, 79, 82, 85, 89, 92, 95, 98, 102, 105, 108, 111, 115, 118], "structure_before_relaxing_A": {"symbols": ["O", "O", "O", "O", "O", "O", "O", "O", "O", "O", "O", "O", "O", "O", "O", "O", "O", "O", "O", "O", "O", "O", "O", "O", "O", "O", "O", "O", "O", "O", "O", "O", "O", "Ta", "Ta", "Ta", "Ta", "Ta", "Ta", "Ta", "Ta", "Nb", "Nb", "Nb", "K", "K", "K", "K", "K", "K", "K", "K", "K", "K", "K", "O", "O", "O", "O", "O", "O", "O", "O", "O", "O", "O", "O", "O", "O", "O", "O", "O", "O", "O", "O", "O", "O", "O", "O", "O", "O", "O", "O", "O", "O", "O", "O", "O", "O", "O", "O", "O", "O", "O", "Al", "Al", "Al", "Al", "Al", "Al", "Al", "Al", "Al", "Al", "Lu", "Lu", "Lu", "La", "La", "La", "La", "La", "La", "La", "La", "La", "La", "La", "La", "La"], "cell": [[5.501, 0.0, 0.0], [0.0, 5.501, 0.0], [0.001774, 0.21395, 47.630398]], "positions": [[1.373675, 1.375669, 2e-06], [1.373669, 1.375677, 8.062477], [1.373663, 1.375685, 16.124952], [4.125325, 1.373682, 8.062478], [4.125319, 1.37369, 16.124953], [1.37567, 4.127326, -2e-06], [1.375664, 4.127334, 8.062473], [1.375658, 4.127342, 16.124948], [4.127319, 4.125339, 8.062474], [4.127313, 4.125347, 16.124949], [5.500994, 5.501003, 2.017532], [5.500988, 5.501011, 10.080007], [5.500982, 5.501019, 18.142482], [2.750494, 2.750506, 2.011584], [2.750488, 2.750514, 10.074059], [2.750482, 2.750522, 18.136534], [1.374712, 1.37686, 4.031238], [1.374706, 1.376868, 12.093713], [1.3747, 1.376876, 20.156188], [4.124141, 1.374719, 4.031236], [4.124135, 1.374727, 12.093711], [4.124129, 1.374735, 20.156186], [1.376853, 4.126288, 4.03124], [1.376847, 4.126296, 12.093715], [1.376841, 4.126304, 20.15619], [4.126282, 4.124147, 4.031237], [4.126276, 4.124155, 12.093712], [4.12627, 4.124163, 20.156187], [5.501, 5.501005, 6.044943], [5.500994, 5.501013, 14.107418], [2.7505, 2.750502, 6.050891], [2.750494, 2.75051, 14.113366], [2.750488, 2.750518, 22.175841], [-0.0, 0.0, -0.0], [5.500994, 5.501008, 8.062475], [5.500988, 5.501016, 16.12495], [2.750494, 2.750508, 8.062475], [2.750488, 2.750516, 16.12495], [5.500997, 5.501004, 4.031238], [5.500991, 5.501012, 12.093713], [5.500985, 5.50102, 20.156188], [2.750497, 2.750504, 4.031238], [2.750491, 2.750512, 12.093713], [2.750485, 2.75052, 20.156188], [2.750496, 5.501008, 2.018101], [2.75049, 5.501016, 10.080576], [2.750484, 5.501024, 18.143051], [5.50099, 2.750508, 2.018101], [5.500984, 2.750516, 10.080576], [5.500978, 2.750524, 18.143051], [2.750499, 5.501, 6.044375], [2.750493, 5.501008, 14.10685], [5.501005, 2.750499, 6.044374], [5.500999, 2.750507, 14.106849], [5.500993, 2.750515, 22.169324], [1.405871, 1.347758, 23.889171], [1.406422, 1.413582, 31.722584], [1.406973, 1.479406, 39.555997], [4.169499, 1.421392, 24.31626], [4.17005, 1.487216, 32.149673], [4.170601, 1.55304, 39.983086], [4.169378, 1.404914, 0.1861], [1.331743, 4.112564, 23.94406], [1.332294, 4.178388, 31.777473], [1.332845, 4.244212, 39.610886], [4.095371, 4.186198, 24.371149], [4.095922, 4.252022, 32.204562], [4.096473, 4.317846, 40.037975], [4.09525, 4.16972, 0.240989], [0.312694, 5.600976, 26.036076], [0.313245, 0.1658, 33.869489], [0.313796, 0.231624, 41.702902], [2.455319, 2.74972, 25.935972], [2.45587, 2.815544, 33.769385], [2.456421, 2.881368, 41.602798], [0.970914, 1.633785, 28.273629], [0.971465, 1.699609, 36.107042], [0.972016, 1.765433, 43.940455], [3.927598, 1.026701, 27.83415], [3.928149, 1.092525, 35.667563], [3.9287, 1.158349, 43.500976], [1.574195, 4.573079, 28.259582], [1.574746, 4.638903, 36.092995], [1.575297, 4.704727, 43.926408], [4.530879, 3.965996, 27.820104], [4.53143, 4.03182, 35.653517], [4.531981, 4.097644, 43.48693], [5.188548, 5.43398, 22.224243], [5.189099, 5.499804, 30.057656], [5.18965, 5.565628, 37.891069], [5.190201, 5.631452, 45.724482], [3.046474, 2.85006, 30.157761], [3.047025, 2.915884, 37.991174], [3.047576, 2.981708, 45.824587], [5.501121, 5.517478, 24.13016], [5.501672, 5.583302, 31.963573], [5.502223, 5.649126, 39.796986], [2.750621, 2.766978, 24.13016], [2.751172, 2.832802, 31.963573], [2.751723, 2.898626, 39.796986], [2.7505, 2.7505, 0.0], [5.501397, 5.55039, 28.046866], [5.501948, 5.616214, 35.880279], [5.502499, 5.682038, 43.713692], [2.750897, 2.79989, 28.046866], [2.751448, 2.865714, 35.880279], [2.751999, 2.931538, 43.713692], [2.749365, 5.502196, 26.003552], [2.749916, 5.56802, 33.836965], [2.750467, 5.633844, 41.670378], [5.500865, 2.715406, 26.005616], [5.501416, 2.78123, 33.839029], [5.501967, 2.847054, 41.672442], [2.751877, 5.53276, 22.256767], [2.752428, 5.598584, 30.09018], [2.752979, 5.664408, 37.923593], [2.75353, 0.229232, 45.757006], [5.501928, 2.884374, 30.088117], [0.001479, 2.950198, 37.92153], [0.00203, 3.016022, 45.754943]]}, "structure_after_relaxing_A": {"symbols": ["O", "O", "O", "O", "O", "O", "O", "O", "O", "O", "O", "O", "O", "O", "O", "O", "O", "O", "O", "O", "O", "O", "O", "O", "O", "O", "O", "O", "O", "O", "O", "O", "O", "Ta", "Ta", "Ta", "Ta", "Ta", "Ta", "Ta", "Ta", "Nb", "Nb", "Nb", "K", "K", "K", "K", "K", "K", "K", "K", "K", "K", "K", "O", "O", "O", "O", "O", "O", "O", "O", "O", "O", "O", "O", "O", "O", "O", "O", "O", "O", "O", "O", "O", "O", "O", "O", "O", "O", "O", "O", "O", "O", "O", "O", "O", "O", "O", "O", "O", "O", "O", "Al", "Al", "Al", "Al", "Al", "Al", "Al", "Al", "Al", "Al", "Lu", "Lu", "Lu", "La", "La", "La", "La", "La", "La", "La", "La", "La", "La", "La", "La", "La"], "cell": [[5.501, 0.0, 0.0], [0.0, 5.501, 0.0], [0.001774, 0.21395, 47.630398]], "positions": [[1.431973, 1.353752, -0.181724], [1.373669, 1.375677, 8.062477], [1.387095, 1.367291, 16.121649], [4.125325, 1.373682, 8.062478], [4.137095, 1.391276, 16.138856], [1.369828, 4.290707, 47.469766], [1.375664, 4.127334, 8.062473], [1.36275, 4.117336, 16.13098], [4.127319, 4.125339, 8.062474], [4.113747, 4.14127, 16.133669], [5.567023, 5.504259, 2.029045], [5.500988, 5.501011, 10.080007], [5.514089, 5.514948, 18.154575], [2.703596, 2.740772, 2.004691], [2.750488, 2.750514, 10.074059], [2.732542, 2.758482, 18.158007], [1.367818, 1.376741, 4.05046], [1.374706, 1.376868, 12.093713], [1.207444, 1.553011, 20.205191], [4.127909, 1.364658, 4.008366], [4.124135, 1.374727, 12.093711], [3.898529, 1.16398, 20.224948], [1.381009, 4.135905, 4.045206], [1.376847, 4.126296, 12.093715], [1.585966, 4.356229, 20.285553], [4.139173, 4.123658, 4.003815], [4.126276, 4.124155, 12.093712], [4.296452, 3.96484, 20.127187], [5.492363, 5.498989, 6.053023], [5.500994, 5.501013, 14.107418], [2.759421, 2.75068, 6.06713], [2.750494, 2.75051, 14.113366], [2.818976, 2.788895, 22.148402], [-0.020608, -0.000449, 0.125196], [5.500994, 5.501008, 8.062475], [5.502146, 5.504669, 16.129577], [2.750494, 2.750508, 8.062475], [2.74976, 2.753792, 16.117325], [5.504302, 5.500587, 4.10551], [5.500991, 5.501012, 12.093713], [5.502897, 5.519235, 20.195209], [2.746415, 2.749258, 3.935397], [2.750491, 2.750512, 12.093713], [2.765737, 2.7679, 20.181002], [2.756516, 5.50315, 2.017064], [2.75049, 5.501016, 10.080576], [2.751256, 5.50488, 18.124308], [5.499602, 2.753433, 2.016876], [5.500984, 2.750516, 10.080576], [5.504587, 2.754423, 18.115896], [2.751752, 5.500612, 6.046169], [2.750493, 5.501008, 14.10685], [5.500977, 2.750051, 6.046093], [5.500999, 2.750507, 14.106849], [5.507828, 2.769927, 22.282289], [1.474666, 1.301227, 23.994689], [1.406422, 1.413582, 31.722584], [1.416296, 1.469914, 39.569861], [4.132839, 1.384391, 24.207492], [4.17005, 1.487216, 32.149673], [4.185565, 1.569232, 39.974687], [4.166318, 1.434698, 0.008319], [1.391891, 4.166902, 24.057115], [1.332294, 4.178388, 31.777473], [1.321892, 4.236672, 39.62618], [4.077455, 4.217265, 24.230292], [4.095922, 4.252022, 32.204562], [4.083877, 4.333975, 40.032666], [4.072113, 4.152948, 0.037712], [0.216009, 5.622459, 26.033814], [0.313245, 0.1658, 33.869489], [0.285611, 0.226854, 41.699934], [2.550628, 2.748907, 25.918148], [2.45587, 2.815544, 33.769385], [2.476639, 2.874612, 41.597941], [0.955806, 1.643196, 28.223313], [0.971465, 1.699609, 36.107042], [0.954843, 1.791169, 43.886543], [3.888361, 0.993635, 27.898492], [3.928149, 1.092525, 35.667563], [3.919026, 1.142194, 43.533208], [1.578406, 4.582759, 28.220495], [1.574746, 4.638903, 36.092995], [1.615223, 4.738302, 43.864045], [4.553793, 3.937939, 27.80226], [4.53143, 4.03182, 35.653517], [4.557762, 4.08374, 43.520098], [5.403616, 5.506039, 22.145405], [5.204509, 5.490712, 30.054953], [5.18965, 5.565628, 37.891069], [5.300339, 5.64294, 45.667508], [3.039497, 2.861553, 30.152379], [3.047025, 2.915884, 37.991174], [2.955807, 2.964393, 45.817807], [5.53742, 5.522332, 24.139006], [5.501672, 5.583302, 31.963573], [5.496575, 5.653596, 39.788918], [2.732966, 2.764695, 24.084454], [2.751172, 2.832802, 31.963573], [2.757976, 2.902161, 39.793438], [2.771102, 2.754147, 0.085623], [5.487226, 5.550302, 28.031083], [5.501948, 5.616214, 35.880279], [5.520846, 5.685374, 43.661749], [2.755052, 2.799489, 28.031435], [2.751448, 2.865714, 35.880279], [2.75509, 2.934201, 43.710682], [2.740795, 5.509798, 26.014129], [2.749916, 5.56802, 33.836965], [2.74651, 5.648679, 41.661214], [5.50923, 2.735014, 25.920095], [5.501416, 2.78123, 33.839029], [5.513471, 2.864402, 41.658502], [2.779247, 5.511415, 22.445233], [2.752676, 5.596249, 30.078237], [2.752979, 5.664408, 37.923593], [2.763947, 0.224074, 45.737722], [5.50342, 2.883599, 30.062244], [0.001479, 2.950198, 37.92153], [-0.010991, 2.996075, 45.736216]]}}, "run_times": ["r²SCAN relaxation of a strained layer in the DFT code, 4 runs (20 atoms): 37 to 70 s each on 16 vCPUs (AMD EPYC, Intel Xeon).", "r²SCAN bands and permittivity of a strained layer in the DFT code, 2 runs (20 atoms): 65 to 153 s each on 16 vCPUs (Intel Xeon).", "r²SCAN, HSE06, dielectric-dependent hybrid and spin–orbit levels of a strained layer in the DFT code, 2 runs (20 atoms): 110 to 200 s each on 16 vCPUs (AMD EPYC, Intel Xeon).", "r²SCAN relaxation of the superlattice (120 atoms): 635 s on 16 vCPUs (Intel Xeon)."]}